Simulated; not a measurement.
{"formula": "Ra3ZnGe2O8", "space_group": "P-3m1", "property": "spin–orbit splittings at the band edges", "method": {"name": "r²SCAN with spin–orbit coupling", "program": "dft", "known_error": "In our tests on 11 semiconductors with no atom heavier than tellurium, r²SCAN's split-off energies were typically 5% under the measured ones (in Carrier and Wei, arXiv:cond-mat/0403409), while its gaps are usually too narrow, and its spin splittings have had only one test against measurement (Sakano et al., arXiv:1205.3005)."}, "notes": ["The bands, and so the gap, were made self-consistent with spin–orbit coupling, with no atom moved.", "The crystal has an inversion, which with time reversal keeps every level twofold, so no band's spins are split.", "The remaining notes are on the crystal's structure and ground state.", "Nearly all the compounds of Ra from which the hull is built are copies of like elements' compounds, so a missing competing phase is likelier than usual.", "The gap in r²SCAN is typically 20 to 30% too narrow, by our tests."], "values": {"r²SCAN_gap_without_the_coupling_eV": 3.63, "r²SCAN_gap_with_the_coupling_eV": 3.6, "valence_top_at": "Γ", "conduction_bottom_at": "Γ", "valence_spin_splitting_meV": 0, "valence_spin_splitting_coefficient_α_eV_Å": 0, "conduction_spin_splitting_meV": 0, "conduction_spin_splitting_coefficient_α_eV_Å": 0}, "structure": {"cell": {"a": 5.819, "c": 7.576}, "sites": [["Ra", "1a", 0, 0, 0], ["Ra", "2d", "1/3", "2/3", 0.3341], ["Zn", "1b", 0, 0, 0.5], ["Ge", "2d", "1/3", "2/3", 0.7655], ["O", "2d", "1/3", "2/3", -0.0076], ["O", "6i", 0.1697, 0.8303, 0.6764]], "relaxed_in": "r²SCAN", "starting_structure": "a guess, made by putting other elements into a known structure and scaling its cell"}, "ground_state": {"method": "r²SCAN", "program": "dft", "energy_above_hull_meV_per_atom": 53, "magnetic_order": "none"}, "notes_on_the_results": {"notes": ["Without the coupling, neither edge is a threefold level that lies clear of the other bands, so no split-off energy is given."]}, "run_times": {"this_property": ["r²SCAN+SOC single point with band energies (14 atoms, 48 k-points, with a search for the band edges over many further k-points): 86 s on 16 vCPUs (AMD EPYC)."]}}